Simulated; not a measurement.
{"formula": "KNbOBr2Cl2", "space_group": "C2", "property": "effective masses", "method": {"name": "r²SCAN+rVV10 without spin–orbit coupling or phonons, as the bare bands' conductivity masses, averaged over each edge's carriers at 300 K", "program": "The DFT code and BoltzTraP2 26.3.1", "known_error": "In our tests against HSE06 with spin–orbit coupling, r²SCAN's mean masses were 8% off for the electrons of 12 semiconductors and 13% off for the holes of nine, which were mostly too light."}, "notes": ["The layers lie in the bc plane.", "A carrier's mass is the harmonic mean over directions.", "The distance to the next band is the least at one k-point, among the states within 0.1 eV of the edge.", "Values are capped at 50 mₑ. A heavier mass is only rough, and the interpolation's noise can make it far too light.", "Coordinates of k are in the reciprocal axes of the conventional cell.", "The remaining notes are on the crystal's structure and ground state.", "The gap of a halide in r²SCAN+rVV10 is typically 25 to 35% too narrow, by our tests."], "values": {"electron_mass_mₑ": 2.4, "electron_masses_by_direction_mₑ": {"at 5° from c": 0.9, "along b": 8.1, "at 5° from the normal to the bc plane": 25}, "electron_mass_within_layers_mₑ": 1.6, "electron_density_of_states_mass_mₑ": 4.3, "effective_density_of_conduction_states_at_300_K_per_cm3": 2.3e+20, "conduction_bottom_at": "zone-boundary point k = (1, 0, 0)", "distance_to_the_next_conduction_band_eV": 0.58, "hole_mass_mₑ": 1.8, "hole_masses_by_direction_mₑ": {"along b": 0.86, "at 25° from [101]": 2.0, "at 6° from [10−1]": "over 50"}, "hole_mass_within_layers_mₑ": 1.4, "hole_density_of_states_mass_mₑ": 4.6, "effective_density_of_valence_states_at_300_K_per_cm3": 2.5e+20, "valence_top_at": "zone-boundary point k = (1, 0, −0.5)", "distance_to_the_next_valence_band_eV": 0.16}, "structure": {"cell": {"a": 12.692, "b": 3.994, "c": 7.377, "beta": 107.08}, "sites": [["K", "2a", 0, 0, 0], ["Nb", "2b", 0, 0.4368, 0.5], ["O", "2b", 0, 0.9961, 0.5], ["Br", "4c", 0.1526, 0.5066, 0.8126], ["Cl", "4c", 0.1332, 0.5051, 0.3309]], "relaxed_in": "r²SCAN+rVV10", "starting_structure": "a calculated one from the Open Quantum Materials Database"}, "ground_state": {"method": "r²SCAN+rVV10", "program": "dft", "energy_above_hull_meV_per_atom": 1, "magnetic_order": "none"}, "notes_on_the_results": {"notes": ["Holes, whose edge lies at the zone-boundary point k = (1, 0, −0.5): 0.86 mₑ along b, 2.03 at 25° from [101] and 97 at 6° from [10−1], with a harmonic mean of 1.81. Within the layers the mass runs from 0.86 mₑ along b to 4.52 along c, with a harmonic mean of 1.45. Their density-of-states mass, with all bands and valleys, is 4.57 mₑ. At the edge's own wavevector, the next band lies 0.42 eV lower. Among the states within 0.1 eV of the edge, that vertical distance falls to about 0.16 eV."]}, "run_times": {"this_property": ["r²SCAN+rVV10 single point with band energies, 2 runs (7 atoms, 60 k-points): 7 s (bands at 1 k-point) and 18 s (bands at 86 k-points) on 4 vCPUs (Intel Xeon).", "r²SCAN+rVV10 single point with band energies, 4 runs (7 atoms, 60 k-points): from 8 s (bands at 320 k-points) to 12 s (bands at 261 k-points) on 16 vCPUs (Intel Xeon), summing to 41 s.", "BoltzTraP2, band interpolation and Boltzmann transport (7 atoms, 5 bands, 600 irreducible k-points): 11 s on 4 vCPUs (AMD EPYC).", "Together these used 13 vCPU-minutes."]}}